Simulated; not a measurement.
{"formula": "NbAgIn2", "space_group": "P4/mmm", "property": "relaxed structure and formation energy", "method": {"name": "r²SCAN", "program": "dft", "known_error": "On alloys and other crystals with few anions or none in our tests, it missed measured formation enthalpies by 0.05 eV per atom and volumes by 1.5% on average. Its competing phases and elements may have used any of our builds. Put on one zero, their energies agreed within 0.13 meV per atom in nine of ten, but about one magnetic run in fifty ended in another state."}, "notes": ["A learned potential took the relaxation's first steps, and DFT finished it. No distortion of lower symmetry was looked for, except any that an order of spins or orbitals brings, so the crystal may be unstable against one.", "The hull is built from a list of measured and predicted phases of these elements, in the same method. Most of those were relaxed by a learned potential and then loosely by DFT, which in a few left the potential's cell as it was.", "In our tests the cohesive energies of 22 transition metals missed by 0.4 eV per atom on average, and a compound carries its elements' errors in proportion.", "The states at the Fermi level are averaged over about 0.1 eV.", "The formation energy is relative to bcc Nb, fcc Ag and tetragonal In.", "Our list of phases has no other structure of this formula, so none was compared."], "structure": {"cell": {"a": 4.374, "c": 4.045}, "sites": [["Nb", "1a", 0, 0, 0], ["Ag", "1c", 0.5, 0.5, 0], ["In", "2e", 0, 0.5, 0.5]], "relaxed_in": "r²SCAN", "before_relaxation": {"source": "a calculated one from the Alexandria database", "space_group": "P4/mmm", "cell": {"a": 4.408, "c": 4.075}, "sites": [["Nb", "1a", 0, 0, 0], ["Ag", "1c", 0.5, 0.5, 0], ["In", "2e", 0, 0.5, 0.5]]}}, "values": {"formation_energy_eV_per_atom": -0.021, "energy_above_hull_meV_per_atom": 81, "cohesive_energy_eV_per_atom": 3.55, "band_gap_eV": 0.0, "states_at_fermi_level_per_eV_per_atom": 0.25, "unenhanced_sommerfeld_coefficient_mJ_per_K2_per_mol_of_atoms": 0.58, "density_g_per_cm3": 9.23, "volume_Å3_per_atom": 19.35, "magnetic_order": "none", "dimensions_of_bonding": 3, "is_polar": false, "nearest_neighbours_Å": {"Ag–In": 2.98, "Nb–In": 2.98}, "neighbours": {"Nb": "8 In at 2.98 Å and 4 Ag at 3.09 Å [cuboctahedron]", "Ag": "8 In at 2.98 Å and 4 Nb at 3.09 Å [cuboctahedron]", "In": "4 Nb at 2.98 Å, 4 Ag at 2.98 Å and 4 In at 3.09 Å [cuboctahedron]"}, "lowest_mixture_of_other_formulas": [{"formula": "Nb2In5", "space_group": "P4/mbm", "share_of_atoms": 0.538, "formation_energy_eV_per_atom": -0.135, "structure_is_by_analogy": true}, {"formula": "Ag3In", "space_group": "Pmmn", "share_of_atoms": 0.333, "formation_energy_eV_per_atom": -0.054, "structure_is_by_analogy": true}, {"formula": "Nb3In", "space_group": "P4/mmm", "share_of_atoms": 0.128, "formation_energy_eV_per_atom": -0.085, "structure_is_from": "Alexandria"}], "energy_above_that_mixture_meV_per_atom": 81}, "notes_on_the_results": {"notes": ["No lower state came from starting with parallel or opposed spins."]}, "run_times": {"relaxation_and_ground_state": ["The learned potential PET-MAD, first guess at the structure, which DFT may not use (4 atoms): 11 s on 4 vCPUs (Intel Xeon).", "r²SCAN single point, 9 runs: from 5 s (4 atoms, 384 k-points, light settings) to 15 s (8 atoms, 192 k-points, spin-polarised, light settings) on 4 vCPUs (AMD EPYC), summing to 79 s.", "r²SCAN relaxation (4 atoms, 490 k-points, 5 steps): 10 s on 4 vCPUs (AMD EPYC).", "r²SCAN relaxation (4 atoms, 2,662 k-points, 5 steps): 9 s on 16 vCPUs (AMD EPYC).", "r²SCAN single point with band energies (4 atoms, 588 k-points, bands at 262 k-points): 12 s on 4 vCPUs (AMD EPYC).", "Together these used 9.9 vCPU-minutes."]}}